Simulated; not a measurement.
{"formula": "CaMgSi2O6", "space_group": "C2/c", "property": "the elastic constants, and the bulk, shear and Young's moduli, in a hybrid", "method": {"name": "small strains in a hybrid, starting from the crystal as relaxed in HSEsol", "program": "dft", "run_in": "HSEsol", "as_run": ["The DFT code strained the relaxed crystal in HSEsol. Its stresses are corrected for a coarse k-mesh by runs of r²SCAN."], "by_quantity": ["bulk modulus: HSEsol, Hill's mean"], "in_general": "The crystal is strained slightly along each independent direction, in the hybrid that relaxed it and its own magnetic order. Each cell's atoms are relaxed on a coarse k-mesh, and r²SCAN's change of stress on a fine one corrects for that, except in a magnetic or correlated insulator, or where a strain nearly closes r²SCAN's gap. The moduli are Hill's means at 0 K. The DFT code relaxes the crystal and each strained cell's atoms, and gives the stresses. Our own scripts combine them and fit the constants."}, "notes": ["The DFT code strained the relaxed crystal in HSEsol. Its stresses are corrected for a coarse k-mesh by runs of r²SCAN."], "structure": {"cell": {"a": 9.704, "b": 8.847, "c": 5.227, "beta": 106}, "sites": [["Ca", "4e", 0, 0.1995, 0.25], ["Mg", "4e", 0, 0.5911, 0.25], ["Si", "8f", 0.2136, 0.0937, 0.7691], ["O", "8f", 0.1154, 0.4119, 0.1426], ["O", "8f", 0.1381, 0.251, 0.679], ["O", "8f", 0.1491, 0.0175, 0.0027]], "relaxed_in": "HSEsol", "starting_structure": "a measured one from the Crystallography Open Database"}, "values": {"bulk_modulus_in_GPa": 116, "shear_modulus_in_GPa": 73, "Young's_modulus_in_GPa": 181}, "notes_on_the_results": {"notes": ["Elastic constants in GPa (atoms relaxed under strains of about 1%, x along a and y in the plane of a and b): C₁₁ = 215, C₁₂ = 76.2, C₁₃ = 60.5, C₂₂ = 183, C₂₃ = 62.8, C₃₃ = 282, C₄₄ = 82.1, C₅₅ = 57.3, C₆₆ = 76.2, C₁₅ = 22.4, C₂₅ = 13.9, C₃₅ = 24.0, C₄₆ = 6.5.", "A polycrystal, by Hill's mean: bulk modulus 116 GPa, shear modulus 72.8 GPa, Young's modulus 181 GPa, Poisson's ratio 0.24.", "Held at the hybrid's lattice and not its own, and with its atoms relaxed, r²SCAN gives a bulk modulus of 127 GPa and a shear modulus of 77.3 GPa."]}, "run_times": {"this_calculation": ["r²SCAN relaxation in a fixed cell for the elastic constants, 9 runs (20 atoms, 90 k-points): from 27 s (7 steps) to 79 s (8 steps) on 16 vCPUs, summing to 7.2 min.", "HSEsol relaxation in a fixed cell for the elastic constants, 8 runs (20 atoms, 12 k-points): from 80 s to 2.3 min (both of those: 4 steps) on 16 vCPUs, summing to 15 min.", "r²SCAN single point for the elastic constants, 12 runs (20 atoms): from 3 s (12 k-points) to 8 s (90 k-points) on 4 vCPUs (AMD EPYC), summing to 54 s.", "r²SCAN single point for the elastic constants, 4 runs (20 atoms, 90 k-points): 3 to 4 s each on 16 vCPUs (AMD EPYC), summing to 15 s.", "Together these used 6.0 vCPU-hours."]}}